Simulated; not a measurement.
{"formula": "LaY2Ir2PtZn3", "space_group": "Amm2", "property": "Bader charges", "method": {"name": "r²SCAN, with Bader's analysis of the density", "program": "our DFT code", "known_error": "In our tests on over 100 crystals, our DFT code's and VASP's mean charges of an element differed by 0.01 e in the median, and by about 0.3 e at most, in perchlorates, where our DFT code's match a calculation with all the electrons."}, "notes": ["A Bader charge is not an oxidation state: in a salt it's usually smaller, and in an alloy it also counts how the atoms share the space.", "Our own script averages the atoms' charges, and gives any maximum of the density on a bond between two like atoms of a non-metal or metalloid to those atoms.", "Electrons between the atoms, as in an electride, count as an atom's unless the density has a maximum there.", "The values leave out spin–orbit coupling."], "structure": {"cell": {"a": 3.919, "b": 12.503, "c": 7.24}, "sites": [["La", "2a", 0, 0, 0], ["Y", "4d", 0, 0.205, 0.3786], ["Ir", "4e", 0.5, 0.1692, 0.0818], ["Pt", "2a", 0, 0, 0.5797], ["Zn", "2b", 0.5, 0, 0.3448], ["Zn", "4e", 0.5, 0.1282, 0.7026]], "relaxed_in": "r²SCAN", "starting_structure": "a calculated one from the Open Quantum Materials Database"}, "values": {"mean_charges_e": {"La": 1.41, "Y": 1.72, "Ir": -1.8, "Pt": -1.49, "Zn": 0.08}, "mean_basin_volumes_Å3": {"La": 20.2, "Y": 14.9, "Ir": 27.4, "Pt": 25.2, "Zn": 15.8}}, "ground_state": {"method": "r²SCAN", "program": "our DFT code", "energy_above_hull_meV_per_atom": 19, "magnetic_order": "none"}, "run_times": {"this_property": ["Our DFT code, r²SCAN single point with Bader charges (9 atoms, 528 k-points): 49 s on 4 vCPUs (AMD EPYC)."]}}